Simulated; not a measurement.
{"formula": "NdRhIn", "space_group": "P-62m", "property": "relaxed structure and formation energy", "method": {"name": "r²SCAN", "program": "our DFT code", "known_error": "On compounds of trivalent lanthanides with 4f in the core in our tests, it missed measured volumes by 1.5% and five formation enthalpies by 0.1 eV per atom on average. Its competing phases and elements may have used one too. Put on one zero, their energies agreed within 0.13 meV per atom in nine of ten, but about one magnetic run in fifty ended in another state."}, "notes": ["A learned potential took the relaxation's first steps, and DFT finished it. No distortion of lower symmetry was looked for, except any that an order of spins or orbitals brings, so the crystal may be unstable against one.", "The hull is built from a list of measured and predicted phases of these elements, in the same method. Most of those were relaxed by a learned potential and then loosely by DFT, which in a few left the potential's cell as it was.", "The states at the Fermi level are averaged over about 0.1 eV.", "A label such as Rh1 counts that element's sites, in the structure's order.", "The formation energy is relative to double hcp Nd, fcc Rh and tetragonal In.", "A real form can lie above another if it is made at high pressure or temperature. DFT can also misrank two forms, as r²SCAN puts rutile above anatase, and hcp Co above bcc.", "Nd is calculated as trivalent, with its 4f electrons held in the core, so their moment and levels are left out. Its PAW file is pslibrary's, regenerated with an added f projector that was set by agreement with VASP.", "Holding 4f in the core leaves false steps in formation energy from one lanthanide to the next. The energy above the hull mostly cancels these steps. A frozen 4f shell overstates the lanthanides' contraction. In our r²SCAN tests against measured cells, insulators' volumes were typically 2% too large with Pr or Nd and 1 to 2% too small with Dy to Tm, against 0.5% too large with Y, La or Lu."], "values": {"formation_energy_eV_per_atom": -0.795, "energy_above_hull_meV_per_atom": 6, "band_gap_eV": 0.0, "states_at_fermi_level_per_eV_per_atom": 0.71, "unenhanced_sommerfeld_coefficient_mJ_per_K2_per_mol_of_atoms": 1.68, "density_g_per_cm3": 8.95, "volume_Å3_per_atom": 22.39, "magnetic_order_without_4f_moments": "none", "dimensions_of_bonding": 3, "is_polar": false, "nearest_neighbours_Å": {"Rh–In": 2.77, "Nd–Rh": 3.05}, "neighbours": {"Nd": "5 Rh (4 at 3.05 and 1 at 3.12 Å) and 6 In (2 at 3.27 and 4 at 3.39 Å)", "Rh1": "6 In at 2.77 Å and 3 Nd at 3.12 Å", "Rh2": "3 In at 2.90 Å and 6 Nd at 3.05 Å", "In": "4 Rh (2 at 2.77 and 2 at 2.90 Å), 6 Nd (2 at 3.27 and 4 at 3.39 Å) and 2 In at 3.29 Å"}, "shortest_distances_of_other_pairs_Å": {"Nd–Nd": 3.98}, "lowest_mixture_of_other_formulas": [{"formula": "Nd2Rh2In", "space_group": "Immm", "share_of_atoms": 0.556, "formation_energy_eV_per_atom": -0.765, "structure_is_from": "Alexandria"}, {"formula": "NdRhIn2", "space_group": "Cmcm", "share_of_atoms": 0.444, "formation_energy_eV_per_atom": -0.725, "structure_is_from": "the Materials Project"}], "energy_above_that_mixture_meV_per_atom": -48}, "measured": ["Measured: density 9.1 g/cm³ (Fe2P type)."], "structure": {"cell": {"a": 7.597, "c": 4.031}, "sites": [["Nd", "3f", 0.4109, 0, 0], ["Rh", "1a", 0, 0, 0], ["Rh", "2d", "1/3", "2/3", 0.5], ["In", "3g", 0.7501, 0, 0.5]], "relaxed_in": "r²SCAN", "before_relaxation": {"source": "a calculated one from the Materials Project", "space_group": "P-62m", "cell": {"a": 7.581, "c": 4.055}, "sites": [["Nd", "3f", 0.4103, 0, 0], ["Rh", "1a", 0, 0, 0], ["Rh", "2d", "1/3", "2/3", 0.5], ["In", "3g", 0.7501, 0, 0.5]]}}, "notes_on_the_results": {"notes": ["The crystal lies 6 meV per atom above another structure of this formula, one built by analogy with a form of LuRhIn, in space group Pnma. That structure has a formation energy of −0.801 eV per atom and 22.3 Å³ per atom, and is listed with 12 atoms in its primitive cell. On its own mesh of k-points, that structure's gap is zero in r²SCAN.", "The relaxed crystal is itself among the listed phases, one from the Materials Project, and the Materials Project or the COD lists a sample in its space group.", "No lower state came from starting with parallel or opposed spins."]}, "run_times": {"relaxation_and_ground_state": ["The learned potential PET-OMat, first guess at the structure, which DFT may not use (9 atoms): 7 s on 4 vCPUs (AMD EPYC).", "Our DFT code, r²SCAN single point, 10 runs (9 atoms): from 10 s (225 k-points, light settings) to 22 s (588 k-points) on 4 vCPUs (AMD EPYC), summing to 2.6 min.", "Our DFT code, r²SCAN single point, 3 runs (18 atoms, spin-polarised, light settings): from 17 s (5×5×5 k-mesh) to 41 s (162 k-points) on 16 vCPUs (AMD EPYC), summing to 79 s.", "Our DFT code, r²SCAN relaxation (9 atoms, 225 k-points, 4 steps): 13 s on 4 vCPUs (AMD EPYC).", "Our DFT code, r²SCAN relaxation (9 atoms, 588 k-points, 5 steps): 12 s on 16 vCPUs (AMD EPYC).", "Our DFT code, r²SCAN single point with band energies (9 atoms, 270 k-points, bands at 120 k-points): 12 s on 16 vCPUs (AMD EPYC).", "Together these used 39 vCPU-minutes."]}}